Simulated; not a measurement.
{"formula": "Ni3Pb2Se2", "space_group": "R-3m", "property": "magnetic moments under pressure", "method": {"name": "r²SCAN, from cells of slightly less and more volume with the shape and atoms relaxed, at 0 K", "program": "dft", "known_error": "In our tests of r²SCAN on three strongly magnetic metals, the net moment's fall with pressure was within 12% of the measured one in two of them, but three times too small in YFe₂, and in 29 crystals whose d ln m/d ln V was 1 or more, another meta-GGA found no magnetic order in half, and typically differed by a factor of two in the rest."}, "notes": ["The values leave out spin–orbit coupling."], "caution": "The crystal's structure or ground state is in some doubt; see the notes after the results.", "structure": {"cell": {"a": 5.657, "c": 14.326}, "sites": [["Ni", "9d", 0.5, 0, 0.5], ["Pb", "3a", 0, 0, 0], ["Pb", "3b", 0, 0, 0.5], ["Se", "6c", 0, 0, 0.2782]], "relaxed_in": "r²SCAN", "starting_structure": "a measured one from the Crystallography Open Database"}, "values": {"log_moment_slope_with_log_volume": -2.63, "hydrostatic_bulk_modulus_GPa": 65.3}, "ground_state": {"method": "r²SCAN", "program": "dft", "energy_above_hull_meV_per_atom": 115, "magnetic_order": "ferromagnetic", "kind_of_order_is_decided_in_this_method": false}, "notes_on_the_results": {"notes": ["With 2% less and more volume (steps of 0.02 in ln V), and the shape and atoms relaxed, in the same magnetic order, the pressure changes by +1.38 and −1.23 GPa, which is a bulk modulus of 65.3 GPa. Each 1% of volume changes a by 0.36% and c by 0.29%.", "The integral of the spin density's size, which is 0.06 μB per atom, changes by +4.11% when squeezed and by −6.42% when stretched, so d ln m/d ln V is −2.63. The net moment changes by +0.020 and −0.028 μB per formula unit.", "The remaining notes are on the crystal's structure and ground state.", "The magnetic order is undecided, since the lowest states are too close to rank with confidence. DFT often gives a metal weak moments that the real one lacks, so this one's may not be real.", "The moments vanish in a run with spin–orbit coupling, so the magnetic order that is given may exist only without it."]}, "run_times": {"this_property": ["r²SCAN relaxation in a fixed cell, 5 runs (7 atoms, 9×9×9 k-mesh, spin-polarised): from 11 s (1 step) to 17 s (3 steps) on 16 vCPUs (AMD EPYC), summing to 73 s."]}}